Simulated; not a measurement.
{"formula": "CaCO3", "space_group": "R-3c", "property": "the elastic constants, and the bulk, shear and Young's moduli", "method": {"name": "small strains, starting from the crystal as relaxed in rVV10", "program": "VASP 6.6.1", "run_in": "rVV10", "as_run": ["VASP strained the relaxed crystal, in rVV10."], "by_quantity": ["bulk modulus: rVV10, Hill's mean"], "in_general": "The cell is strained slightly along each independent direction, its atoms are relaxed, and the elastic constants are read from the stresses, in the ground state's own method and magnetic order. The moduli are Hill's means for a dense polycrystal at 0 K. They say how a perfect crystal gives at first, and nothing of when it yields or breaks. Our DFT code, VASP or ABINIT gives the forces and stresses, and our own scripts fit the constants to them. Outside our DFT code they also relax the atoms, and they correct VASP's stress for its cutoff."}, "notes": ["VASP strained the relaxed crystal, in rVV10."], "caution": "Some of these results are doubtful; see the notes after them.", "values": {"bulk_modulus_in_GPa": 83, "shear_modulus_in_GPa": 33, "Young's_modulus_in_GPa": 87}, "structure": {"cell": {"a": 5.036, "c": 16.894}, "sites": [["Ca", "6b", 0, 0, 0], ["C", "6a", 0, 0, 0.25], ["O", "18e", 0.258, 0, 0.25]], "relaxed_in": "rVV10", "starting_structure": "a measured one from the Crystallography Open Database"}, "notes_on_the_results": {"notes": ["Elastic constants in GPa (atoms relaxed under strains of about 1%, x along a and y in the plane of a and b): C₁₁ = 159, C₁₂ = 65.8, C₁₃ = 61.2, C₃₃ = 87.5, C₄₄ = 35.6, C₁₄ = 21.7.", "A polycrystal, by Hill's mean: bulk modulus 82.8 GPa, shear modulus 32.9 GPa, Young's modulus 87.3 GPa, Poisson's ratio 0.32. The crystal is so anisotropic that the mean is only a rough guide, since Reuss's and Voigt's bounds put the shear modulus between 27.7 and 38.2 GPa."]}, "run_times": {"this_calculation": ["The learned potential PET-OMat, finite-difference Hessian to precondition DFT's relaxation, 5 runs (10 atoms): 11 to 15 s each on 4 vCPUs (Intel Xeon), summing to 66 s.", "VASP, rVV10 relaxation in a fixed cell for the elastic constants, 5 runs (10 atoms, 196 k-points): from 71 s (2 steps) to 3.6 min (4 steps) on 16 vCPUs, summing to 12 min.", "Together these used 3.3 vCPU-hours."]}}